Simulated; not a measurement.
{"site": "a vacancy of O", "place": "1.5 Å into the amorphous SiO₂ from interface 1, β-Ga₂O₃(-201) under amorphous SiO₂", "stack": "amorphous SiO₂ on β-Ga₂O₃(-201)", "model": "The clean cell has 249 atoms and is 10.6 × 10.6 Å in the plane. It repeats 14 Å of β-Ga₂O₃ and 13 Å of amorphous SiO₂, with no vacuum. The periodic stack has 14 Å of β-Ga₂O₃(-201), at its own lattice, and 13 Å of amorphous SiO₂, with two abrupt interfaces and no hydrogen. The glass was melted and quenched between the crystal's faces, with springs to keep the crystal whole, on the learned potential NEP89, and then annealed on the learned potential PET-MAD, while a restraint kept the layers from polarising along the normal. This one was chosen from 8 that r²SCAN relaxed, by their energies, gaps, built-in fields and odd coordinations. r²SCAN aged it by keeping whichever of 210 local disturbances lowered it, and relaxed its atoms and its period. In r²SCAN its highest filled orbital is a tail state, mostly on one O atom. It is one model of many possible local structures. In HSE06 the clean stack has filled states on O up to 0.4 eV over the crystal's valence edge, which can take a hole from a defect.", "method": "Plane-wave PAW DFT in our DFT code, with waves that fade out about a cutoff of 510 eV and end at 561, the one k-point (¼, ¼, ¼) and 0.01 eV of Gaussian smearing. A model of springs sketched routes for this step, with its possible partners and the sides from which they meet. PET-MAD and another learned potential followed those, and proposed 7 routes. The meta-GGA r²SCAN took a single point at each one's top, and relaxed the ends of each, with all atoms free in a fixed lattice. It ran a climbing-image nudged elastic band of five inner images on 3 of them, and the one with about the lowest top is given, with a preference for the named bonds and for low ends. The screened hybrid HSE06 then relaxed that route's ends and band again. The values in the double range-separated hybrid HISS are single points on HSE06's structures. The values in r²SCAN+rVV10 and the GGA RPBE are single points on r²SCAN's structures. The periodic images of each stage's fitted dipole are removed by this study's own model of layered dielectrics. Every functional's start, top and end were solved with a search for lower electronic states. This is one step at one site of one model, and another mechanism can be lower. The energies have no vibrations, tunnelling or temperature.", "known_errors": "Against 10 measured activation energies of H₂'s reaction with dangling bonds and of the H's loss, with zero-point terms, HSE06 was 0.35 eV off on average (16% of their size). That missed our marks, but beat predicting no change between like cases. The others' mean misses were: HISS 0.36 eV (17%), r²SCAN 0.39 eV (18%). At the Si and Ge of a channel, its barriers counted from H₂ in the gas were on average 0.33 eV too low (21%), and its energies to free an H atom 0.48 eV too high (18%). Some of the measured barriers count from H₂ dissolved in the oxide, which could move that first error by 0.1 eV (6%) either way. Those are all in Si, SiGe, SiC or SiO₂, and no other material's, passivant's or step's energy was checked. In 162 cases drawn at random, a wider search from another seed found a top over 0.1 eV lower in r²SCAN for 11, by up to 1.05 eV (65% of its barrier). In 124 cases, VASP's r²SCAN barrier on the same structures differed by 0.01 eV on average (0.9%). A site alone was relaxed once from the clean stack's structure, with no search for lower forms. ", "notes": ["The path was begun for the named step, so a more direct one between these ends can be much lower.", "In HSE06 and r²SCAN the step between the relaxed ends differs from its name, as Si165–Si174 is parted at both ends.", "In HSE06 and r²SCAN an atom over 5 Å away moves by over 0.4 Å between the ends, so the energies may include a change in the stack itself.", "The two paths differ in whether Ga46–O124 changes, so some of the functionals' spread may come from that."], "conventions": "The reaction energy is the end's less the start's. Each is this route's own local minimum, with the reactants or the products side by side, and their lowest form can lie well under it. Atoms keep their numbers in the clean stack, but for added ones and the site's own H, which follow those, and z runs across the layers. Each near atom is given in one periodic image, so a bond may cross the cell's edge. An IAO charge is an atom's charge in our DFT code's intrinsic atomic orbitals.", "bonds_in_HSE06": {"broken": ["H250–H251"], "formed": ["Ga46–O124", "Si165–H251", "Si174–H250"]}, "barrier_eV": {"HSE06": 1.69, "HISS": 1.73}, "reverse_barrier_eV": {"HSE06": 3.6, "HISS": 3.85}, "reaction_energy_eV": {"HSE06": -1.9, "HISS": -2.12}, "agreement_of_the_functionals": {"spread_of_the_barrier": "0.28 eV, or 17% of HSE06's barrier", "all_give_the_reaction_energy_one_sign": true}, "paths": {"HSE06": {"distance_along_it_angstrom": [0.0, 1.34, 3.92, 5.48, 7.12, 8.34, 9.92], "uncorrected_energy_eV": [0.0, 0.16, 1.7, -1.14, -1.69, -1.72, -1.9], "lengths_angstrom": {"Ga46–O124": [2.38, 2.4, 2.08, 1.97, 2.03, 2.05, 2.07], "Si165–Si174": [2.69, 2.73, 3.39, 3.87, 4.07, 4.15, 4.09], "Si165–H251": [3.61, 2.94, 1.77, 1.44, 1.44, 1.45, 1.45], "Si174–H250": [3.54, 2.81, 2.19, 1.43, 1.45, 1.45, 1.45], "H250–H251": [0.74, 0.75, 0.85, 1.54, 1.78, 1.88, 2.07]}}}, "rates": {"about": "Estimates as (kT/h) exp(−barrier/kT), with any zero-point term above, and with no entropy or tunnelling. They are for atoms that already lie as at that end, so the supply of a reactant isn't in them. A barrier under 0.15 eV has none, nor has a path with no top between its ends, or an end that is held or that lies over a dip. The isotope ratio is from the harmonic partition functions of the modes above. An error of 0.1 eV is a factor of 18 at 125 °C, and of 6 at 400 °C.", "forward at 125 °C": {"log10_per_second": {"HSE06": -9.1, "HISS": -9.6}, "spread_in_decades": 3.6, "rate_over_that_with_D_for_every_moving_H": 1.4}, "forward at 400 °C": {"log10_per_second": {"HSE06": 0.1, "HISS": -0.2}, "spread_in_decades": 2.1, "rate_over_that_with_D_for_every_moving_H": 1.7}, "reverse at 125 °C": {"log10_per_second": {"HSE06": -31.8, "HISS": -34.9}, "spread_in_decades": 6.9, "rate_over_that_with_D_for_every_moving_H": 2.0}, "reverse at 400 °C": {"log10_per_second": {"HSE06": -13.3, "HISS": -15.2}, "spread_in_decades": 4.2, "rate_over_that_with_D_for_every_moving_H": 1.6}}, "electrons_in_HSE06": {"gap of β-Ga₂O₃, eV": 4.19, "start": {"iao_charges": {"H250": -0.03, "H251": 0.03, "Si174": 1.35, "Si165": 1.44}, "localised orbitals over the valence edge of β-Ga₂O₃": [{"eV": 0.09, "spin": "both", "filling": 1.0, "largest_shares": {"Si174": 0.23, "Si165": 0.18, "O206": 0.07, "O227": 0.06}}]}, "top": {"iao_charges": {"H250": 0.04, "H251": 0.06, "Si174": 1.02, "Si165": 1.7}, "localised orbitals over the valence edge of β-Ga₂O₃": [{"eV": 2.32, "spin": "both", "filling": 1.0, "largest_shares": {"Si174": 0.4, "H250": 0.16, "H251": 0.1, "O206": 0.08}}, {"eV": 5.98, "spin": "both", "filling": 0.0, "largest_shares": {"Si165": 0.19, "H250": 0.12, "H251": 0.06, "O235": 0.06}}]}, "end": {"iao_charges": {"H250": -0.14, "H251": -0.18, "Si174": 1.56, "Si165": 1.58}}}, "ends_in_HSE06": {"start": [{"atom": "H250", "bonds_angstrom": {"H251": 0.743}}, {"atom": "H251", "bonds_angstrom": {"H250": 0.743}}, {"atom": "Si174", "bonds_angstrom": {"O222": 1.635, "O206": 1.648, "O220": 1.711}, "bond_angles_degrees": [94.2, 106.5, 108.0]}, {"atom": "Si165", "bonds_angstrom": {"O227": 1.646, "O235": 1.657, "O124": 1.673}, "bond_angles_degrees": [105.0, 107.3, 111.4]}], "end": [{"atom": "H250", "bonds_angstrom": {"Si174": 1.454}}, {"atom": "H251", "bonds_angstrom": {"Si165": 1.453}}, {"atom": "Si174", "bonds_angstrom": {"H250": 1.454, "O222": 1.615, "O206": 1.617, "O220": 1.67}, "bond_angles_degrees": [95.3, 110.7, 111.1, 112.3, 112.4, 114.1]}, {"atom": "Si165", "bonds_angstrom": {"H251": 1.453, "O235": 1.636, "O227": 1.641, "O124": 1.669}, "bond_angles_degrees": [106.1, 107.1, 107.4, 110.1, 111.5, 114.2]}]}, "near_atoms_in_HSE06_angstrom": {"start": {"H251": [-0.98, -1.79, 0.58], "H250": [-0.83, -2.03, 1.27], "Si165": [1.03, 1.21, 0.61], "O125": [-0.98, -1.1, -1.52], "O124": [1.12, 0.98, -1.05], "O227": [1.73, -0.1, 1.32], "O137": [-1.53, 1.73, -1.45], "O144": [1.76, -1.93, -0.92], "Si174": [-1.3, 1.42, 1.94], "O235": [1.89, 2.59, 0.9], "Ga53": [0.03, 2.23, -2.46], "O222": [-2.35, 0.17, 2.06], "Si181": [2.38, -1.36, 2.1], "O205": [1.23, -2.37, 2.64], "O220": [-2.46, 2.49, 1.27], "Ga48": [-1.37, -2.81, -2.36], "Ga59": [-2.62, 3.0, -0.72], "O145": [-0.34, -3.89, -1.14], "Ga46": [3.09, 1.46, -2.3], "O142": [3.97, 0.43, -0.91], "O138": [0.64, 3.8, -1.66], "O206": [-0.98, 1.91, 3.48], "Si152": [2.63, 3.86, 0.16], "O129": [3.2, 3.23, -1.3], "O203": [-0.84, 4.56, 1.12], "Si156": [-3.48, -0.63, 2.9], "O219": [-2.58, -1.59, 3.81], "O196": [-2.1, -3.92, 2.56], "Si169": [0.76, -3.49, 3.74], "Si182": [-4.1, 2.79, 1.66], "Si166": [-2.18, -3.12, 3.98], "Si168": [-0.73, 3.19, 4.48]}, "top, those over 0.1 Å from the start": {"H251": [0.0, 0.0, 0.0], "H250": [-0.25, 0.51, 0.63], "Si165": [1.36, 1.05, 0.4], "O125": [-0.86, -1.09, -1.54], "O124": [1.43, 0.98, -1.24], "O227": [1.98, -0.14, 1.28], "O137": [-1.42, 1.71, -1.41], "Si174": [-1.48, 1.4, 2.21], "O235": [1.93, 2.51, 0.81], "O222": [-2.61, 0.18, 2.22], "Si181": [2.38, -1.44, 2.17], "O205": [1.1, -2.3, 2.65], "O220": [-2.6, 2.47, 1.37], "Ga59": [-2.55, 2.96, -0.59], "O142": [4.03, 0.39, -0.97], "O206": [-1.46, 1.94, 3.79], "Si156": [-3.66, -0.68, 3.06], "O219": [-2.73, -1.63, 3.95], "Si182": [-4.23, 2.79, 1.69], "Si168": [-0.93, 3.26, 4.57]}, "end, those over 0.1 Å from the start": {"H251": [0.12, 1.51, 0.8], "H250": [-1.12, 0.28, 1.91], "Si165": [1.48, 1.22, 0.4], "O125": [-0.83, -1.08, -1.52], "O124": [1.49, 1.01, -1.25], "O227": [1.93, -0.15, 1.18], "O137": [-1.38, 1.74, -1.42], "O144": [1.89, -1.94, -1.01], "Si174": [-2.0, 1.24, 2.54], "O235": [2.36, 2.54, 0.81], "Ga53": [0.14, 2.25, -2.51], "O222": [-3.44, 0.61, 2.92], "O205": [1.02, -2.3, 2.62], "O220": [-2.61, 2.36, 1.45], "Ga48": [-1.26, -2.81, -2.33], "Ga59": [-2.49, 3.02, -0.66], "O145": [-0.22, -3.9, -1.1], "Ga46": [3.17, 1.45, -2.38], "O142": [4.08, 0.41, -1.03], "O138": [0.8, 3.78, -1.68], "O206": [-1.31, 1.9, 3.84], "Si152": [2.87, 3.91, 0.07], "O129": [3.42, 3.3, -1.41], "O203": [-0.83, 4.46, 1.07], "Si156": [-3.96, -0.82, 3.43], "O219": [-2.59, -1.63, 3.69], "O196": [-2.18, -3.97, 2.44], "Si169": [0.62, -3.49, 3.68], "Si182": [-4.24, 2.83, 1.63], "Si166": [-2.3, -3.2, 3.87], "Si168": [-0.92, 3.29, 4.61]}}, "run_times": ["r²SCAN relaxation in our DFT code (249 atoms): 51 s on 16 vCPUs (AMD EPYC).", "r²SCAN single point with a search for lower states in our DFT code, 5 runs (248 to 250 atoms): 101 to 326 s each on 16 vCPUs (AMD EPYC, Intel Xeon Platinum 8488C).", "sketches of the reaction's routes from a model of springs: 6 s on 2 vCPUs (AMD EPYC).", "searches for saddles and their ends with a learned potential, and not DFT (250 atoms): 84 s on one shared H100.", "r²SCAN single point in our DFT code, 7 runs (250 atoms): 40 to 247 s each on 16 vCPUs (AMD EPYC, Intel Xeon).", "r²SCAN relaxation of a reaction's end in our DFT code, 15 runs (248 to 250 atoms): 78 to 416 s each on 16 vCPUs (AMD EPYC, AMD EPYC 9755, Intel Xeon, Intel Xeon 6975P-C).", "search of the reaction's routes with the learned potential PET-MAD (250 atoms): 907 s on 16 vCPUs (AMD EPYC).", "r²SCAN elastic band in our DFT code, 3 runs (250 atoms): 1,588 to 1,819 s each on 16 vCPUs (AMD EPYC 9755).", "HSE06 relaxation in our DFT code (249 atoms): 293 s on 16 vCPUs (AMD EPYC).", "HSE06 single point with a search for lower states in our DFT code (249 atoms): 37 s on one H200.", "HSE06 relaxation of a reaction's end in our DFT code, 2 runs (250 atoms): 256 to 469 s each on 16 vCPUs (AMD EPYC, Intel Xeon).", "HSE06 elastic band in our DFT code (250 atoms): 8,462 s on 32 vCPUs (Intel Xeon).", "HSE06 single point with a search for lower states in our DFT code, 4 runs (248 to 250 atoms): 34 to 38 s each on one H100.", "HSE06 relaxation of a reaction's end in our DFT code (248 atoms): 14 s on one H100.", "HISS single point with a search for lower states in our DFT code, 5 runs (248 to 250 atoms): 50 to 61 s each on one H100.", "RPBE single point with a search for lower states in our DFT code, 5 runs (248 to 250 atoms): 114 to 153 s each on 16 vCPUs (AMD EPYC, Intel Xeon).", "r²SCAN+rVV10 single point with a search for lower states in our DFT code, 5 runs (248 to 250 atoms): 104 to 279 s each on 16 vCPUs (AMD EPYC, Intel Xeon).", "r²SCAN displacements of hydrogen in our DFT code, 3 runs (250 atoms): 307 to 537 s each on 16 vCPUs (AMD EPYC, Intel Xeon 6975P-C)."]}